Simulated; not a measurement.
{"step": "cyclo[C(CH2CH3)CH2CH2CHCH]* → EtCpH* + H*", "abbreviations": {"EtCpH": "1-ethylcyclopentadiene, C7H10"}, "face": "Ni₂Al₃(10-11)", "about": "Part of a network of reactions for the thermal atomic layer deposition of Ni2Al3 on itself. The slab was cut from the crystal at rev-vdW-DF2's lattice (a = 4.023, c = 4.895 Å), and is 8.5 Å thick, with its lowest 56% of atoms held and Al outermost. In rev-vdW-DF2 it had the lowest surface energy of 27 endings of 9 low-index faces that aren't polar, each in its smallest cell, at chemical potentials midway between those of the film's equilibria with its two neighbouring solids. In rev-vdW-DF2's tests of this slab with Cl, CO and an adatom, a finer k-mesh than the energies' moved an energy of adsorption by up to 0.01 eV (0.9%), a wider cell (where the site was the same) by 0.01 eV (0.9%), and more held layers by 0.04 eV (2.9%), where the percentages are of those energies' mean size.", "method": "Plane-wave PAW DFT in our DFT code. rev-vdW-DF2 made the structures and vibrations, from starts that learned potentials proposed, and r²SCAN+rVV10, optB88-vdW and RPBE are single points on those structures. optB88-vdW is close kin to rev-vdW-DF2, so their agreement shows little, and RPBE has no dispersion, so it binds large fragments too weakly. A star marks what is adsorbed. Each fragment is alone in its cell on a clean face, where a film that grows is crowded and rough. Energies are electronic, with no zero-point energy unless they say so. The slab is Al60Ni30, with its lowest 50 atoms held, in a cell of 1.21 nm² by 27.5 Å, with a dipole correction. Its k-mesh is 2×2 shifted for structures and 3×3 for energies, which are extrapolated from a Gaussian smearing of 0.2 eV. Each energy had a search for lower electronic states. rev-vdW-DF2's also tested for a magnet, and the other methods have spin only where it found one. Wavenumbers are with the slab held still, so by the reduced mass the stretch of a bond to one of its atoms is too low, by up to about half where that atom is much the lighter. Reactants and products are each at their lowest found, and apart, from runs that aren't among those timed here. Atoms count as bonded within 1.22 times the sum of their covalent radii plus 0.1 Å, and hollows of different stacking aren't told apart.", "search": "The learned potential PET-MAD began 18 scans and 40 guesses with the bonds half made, and refined the lowest, which it also tried at 24 other places. Another learned potential climbed from 32 copies of the lowest tops. DFT tried 3 of the lowest paths, and a lower one may exist. Moves between sites and conformers are taken to be faster than the step. One calculator jumped between all these structures, which is the likely cause of any warning on its trajectory's energy.", "known_errors": ["Against 15 barriers of small molecules on Ru, Rh, Ir and NiAl, derived from measurements (three are those of functionals that match molecular beams, one of them RPBE), the mean absolute error was 0.41 eV (46% of the mean size) in rev-vdW-DF2, 0.50 (55%) in r²SCAN+rVV10, 0.35 (39%) in optB88-vdW and 0.16 (18%) in RPBE. On average rev-vdW-DF2 put the 7 from the gas 0.56 eV (77%) too low, the 5 splittings on the surface 0.29 eV (31%) too low and the 3 recombinations 0.28 eV (22%) too high. In rev-vdW-DF2, 29 differences between them of over 0.2 eV (0.87 on average) were 58% off, and 86% had the right sign. So rev-vdW-DF2 missed our pass mark (0.2 eV and 25%, with differences under 50% off and 85% right in sign). RPBE met it. Trends between faces are barely tested. No measured case had a halogen, a precursor or a large ligand, or was on Mo or a silicide.", "A random 162 steps were searched again on PET-MAD alone, about three times as hard and from another seed. In rev-vdW-DF2 its top was over 0.1 eV lower (about 14% of a typical barrier) in 24, and that much higher in 11. Only 10 of the lower ones were converged saddles that lead to the products, and those were at most 0.5 eV lower.", "As a test of the program alone, VASP made r²SCAN+rVV10 single points on the same structures for 1099 steps of smaller fragments without spin. Its barriers differed from our DFT code's by a mean 0.004 eV (0.6% of their mean size), and by at most 0.03."], "outcome": "The top is a saddle that was converged on DFT's forces, with a negative curvature along its mode. DFT relaxations from its two sides gave the structures before and after it. Those could stop at 0.05 eV/Å, so either may be a shelf and no true minimum.", "top_above_the_reactants_eV": {"rev-vdW-DF2": 1.1, "r²SCAN+rVV10": 1.16, "optB88-vdW": 1.1, "RPBE": 1.15, "range": "0.06 eV, 5% of their mean size (0.06 eV without RPBE)"}, "reaction_energy_eV": {"rev-vdW-DF2": 0.03, "r²SCAN+rVV10": -0.03, "optB88-vdW": 0.02, "RPBE": 0.03, "range": "0.06 eV, of values near zero (0.06 eV without RPBE)", "signs": "too near zero to tell"}, "rates": {"about": "By transition-state theory, at kT/h over the highest in free energy of the top and the two sides, with no tunnelling, diffusion or count of equivalent paths. Where two fragments meet, a constant is per site, and is to be multiplied by both coverages. The adsorbate's atoms vibrate harmonically on a rigid slab, with imaginary modes and those under 50 cm⁻¹ raised to that, which understates the entropy of what is loosely bound.", "°C": [200, 300, 400], "forward": {"rev-vdW-DF2_zero_point_change_to_the_top_eV": -0.15, "rev-vdW-DF2_prefactor_over_the_top_at_300_°C_per_s": "8.4e+12", "log10_rate_constant_per_s": {"rev-vdW-DF2": [2.8, 4.6, 5.9], "r²SCAN+rVV10": [2.1, 4.1, 5.5], "optB88-vdW": [2.8, 4.6, 5.9], "RPBE": [2.2, 4.2, 5.5], "range": [0.7, 0.5, 0.4], "range_without_RPBE": [0.7, 0.5, 0.4]}}, "backward": {"rev-vdW-DF2_zero_point_change_to_the_top_eV": -0.04, "rev-vdW-DF2_prefactor_over_the_top_at_300_°C_per_s": "3.8e+12", "log10_rate_constant_per_s": {"rev-vdW-DF2": [1.6, 3.5, 4.9], "r²SCAN+rVV10": [0.3, 2.5, 4.0], "optB88-vdW": [1.5, 3.5, 4.8], "RPBE": [1.0, 3.1, 4.5], "range": [1.3, 1.0, 0.9], "range_without_RPBE": [1.3, 1.0, 0.9]}}}, "in_rev-vdW-DF2": {"apart": {"cyclo[C(CH2CH3)CH2CH2CHCH]*": "C to 1 Al (×3)", "EtCpH*": "C to 1 Al (×4)", "H*": "H to 1 Al"}, "along_the_path": {"before": {"eV_against_the_top_on_the_structures_mesh": -1.11, "parting_C13–H15_Å": 1.12, "bonded": "C to 1 Al (×3)"}, "top": {"eV_against_the_top_on_the_structures_mesh": 0.0, "parting_C13–H15_Å": 1.94, "bonded": "C to 1 Al (×3); H to 1 Al"}, "after": {"eV_against_the_top_on_the_structures_mesh": -1.04, "parting_C13–H15_Å": 4.64, "bonded": "C to 1 Al (×4); H to 1 Al"}}, "at_the_top": {"bonds_to_the_slab_Å": {"C8–Al(s)": [2.1], "C9–Al(s)": [2.02], "C11–Al(s)": [2.39], "H15–Al(s)": [1.64]}, "own_bonds_Å": {"C1–C5": 1.53, "C5–C8": 1.53, "C8–C9": 1.56, "C9–C11": 1.52, "C11–C13": 1.38, "C8–C16": 1.55, "C13–C16": 1.5}, "bader_charge_e": -2.1, "bader_charges_e": {"C1": 0.01, "C5": 0.05, "C8": -0.53, "C9": -0.58, "C11": -0.32, "C13": -0.03, "C16": 0.04}, "work_function_eV": {"clean": 3.87, "with_it": 3.77}, "largest_move_of_a_slab_atom_Å": 0.44, "wavenumbers_cm-1": "291i 77 94 119 139 177 221 230 265 338 378 420 452 511 556 638 708 740 760 799 867 894 917 929 960 982 985 1041 1056 1075 1108 1132 1179 1242 1250 1277 1297 1356 1397 1421 1424 1438 1447 1609 2793 2839 2855 2861 2916 2948 2977 3000 3003 3082", "structure_Å": "C1 0.00 0.00 3.36; H2 0.64 0.59 4.03; H3 -0.18 0.61 2.46; H4 -0.97 -0.14 3.86; C5 0.65 -1.34 3.00; H6 -0.06 -1.95 2.40; H7 0.80 -1.92 3.94; C8 1.99 -1.23 2.28; C9 2.63 -2.64 2.06; H10 2.24 -3.38 2.79; C11 4.12 -2.42 2.30; H12 4.81 -3.26 2.47; C13 4.34 -1.18 2.85; H14 5.29 -0.86 3.28; H15 4.84 0.15 1.53; C16 3.04 -0.48 3.13; H17 2.82 -0.64 4.22; H18 3.08 0.61 2.98; Al(s) 1.73 -0.50 0.33; Al(s) 2.35 -3.28 0.16; Al(s) 5.14 -2.34 0.13; Al(s) 4.33 0.36 -0.02"}}, "run_times": ["a search for a fragment's poses with the learned potential PET-MAD (108 atoms): 1,056 s on 16 vCPUs (Intel Xeon).", "a search for a step's saddles with the learned potential PET-MAD (108 atoms): 799 s on 16 vCPUs (Intel Xeon).", "rev-vdW-DF2 search for a saddle and its ends in our DFT code, with the learned potential PET-MAD choosing the steps (108 atoms): 1,606 s on 16 vCPUs (Intel Xeon).", "rev-vdW-DF2 relaxation of a slab in our DFT code (90 atoms): 31 s on 16 vCPUs (AMD EPYC).", "rev-vdW-DF2 single point on a slab in our DFT code, with a search for lower electronic states, 3 runs (90 to 108 atoms): 22 to 587 s each on 16 vCPUs (AMD EPYC, Intel Xeon).", "r²SCAN+rVV10 single point on a slab in our DFT code, with a search for lower electronic states, 2 runs (90 to 108 atoms): 209 to 227 s each on 16 vCPUs (Intel Xeon).", "optB88-vdW single point on a slab in our DFT code, with a search for lower electronic states, 2 runs (90 to 108 atoms): 69 to 123 s each on 16 vCPUs (Intel Xeon).", "RPBE single point on a slab in our DFT code, with a search for lower electronic states, 2 runs (90 to 108 atoms): 63 to 205 s each on 16 vCPUs (AMD EPYC, Intel Xeon).", "searches for saddles and their ends with a learned potential, and not DFT (108 atoms): 23 s on one shared H100.", "rev-vdW-DF2 force constants of an adsorbate by finite differences in our DFT code, 3 runs (108 atoms): 480 to 904 s each on 16 vCPUs (AMD EPYC)."]}